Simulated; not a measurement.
{"formula": "SrRhV2O8", "space_group": "P-3m1", "property": "Bader charges", "method": {"name": "r²SCAN, with Bader's analysis of the density", "program": "our DFT code", "known_error": "In our tests on over 100 crystals, our DFT code's and VASP's mean charges of an element differed by 0.01 e in the median, and by about 0.3 e at most, in perchlorates, where our DFT code's match a calculation with all the electrons."}, "notes": ["A Bader charge is not an oxidation state: in a salt it's usually smaller, and in an alloy it also counts how the atoms share the space.", "Our own script averages the atoms' charges, and gives any maximum of the density on a bond between two like atoms of a non-metal or metalloid to those atoms.", "Electrons between the atoms, as in an electride, count as an atom's unless the density has a maximum there.", "The remaining notes are on the crystal's structure and ground state.", "Without a U, r²SCAN can turn an insulating oxide or halide with moments into a metal.", "r²SCAN can give a metal moments that are too large, or that the real one lacks, and can choose the wrong order."], "caution": "The crystal's structure or ground state is in some doubt; see the notes after the results.", "values": {"mean_charges_e": {"Sr": 1.71, "Rh": 1.82, "V": 2.25, "O": -1.01}, "mean_basin_volumes_Å3": {"Sr": 17.5, "Rh": 10.6, "V": 7.7, "O": 16.0}}, "structure": {"cell": {"a": 5.5, "c": 6.702}, "sites": [["Sr", "1a", 0, 0, 0], ["Rh", "1b", 0, 0, 0.5], ["V", "2d", "1/3", "2/3", 0.2446], ["O", "2d", "1/3", "2/3", 0.9998], ["O", "6i", 0.1599, 0.8401, 0.3194]], "relaxed_in": "r²SCAN", "starting_structure": "a calculated one from the Alexandria database"}, "ground_state": {"method": "r²SCAN", "program": "our DFT code", "energy_above_hull_meV_per_atom": 92, "magnetic_order": "ferromagnetic", "kind_of_order_is_decided_in_this_method": false}, "notes_on_the_results": {"notes": ["The basins leave out 2% of the cell, where the density is under 0.001 electrons per bohr³.", "The remaining notes are on the crystal's structure and ground state.", "The magnetic order is undecided, since the lowest states are too close to rank with confidence.", "The Rh ions lie on a symmetry axis and, by a rough count from the net moment, may have their d level partly filled. Uniform strains that split it led to no clearly lower state, but no run started from a Jahn–Teller distortion that alternates from ion to ion. So r²SCAN could have missed a gap that needs such a distortion, or an order of the orbitals or charges.", "The ground state's Fermi level lies about 0.4 eV below a gap of about 1.6 eV, with 1 hole between them for every 12 atoms.", "The ground state leaves out spin–orbit coupling, which is strong on Rh, and can change or remove the moments, and with them the order and any gap."]}, "run_times": {"this_property": ["Our DFT code, r²SCAN single point with Bader charges (12 atoms, 486 k-points, spin-polarised): 21 s on 16 vCPUs (AMD EPYC)."]}}